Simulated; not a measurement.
{"material": "amorphous Si₀.₉Ga₀.₁O₁.₆₇N₀.₁₉ on 4H-SiC", "family": "amorphous insulators on GaN and silicon carbide", "design": {"channel": "4H-SiC", "host": "Si", "guest": "Ga", "share": 0.1, "nitrogen": 0.1}, "what": "one cell of amorphous Si₀.₉Ga₀.₁O₁.₆₇N₀.₁₉", "formula": "Ga4N8O68Si37", "method": "Quenched from the melt with the learned potential PET-MAD, which also gave the vibrations, and relaxed with its cell in r²SCAN (our DFT code). The gap with vibrations is from one snapshot, so its difference from the gap at rest is noisy. A gap is at Γ. It passes over one filled level for every 20 anions, and up to as many empty ones that are spread over fewer than ten atoms. The optical permittivity is from r²SCAN in VASP.", "check_against_measurements": {"summary": "Barriers for holes were compared with 18 photoemission values from three groups, mostly of simple oxides on GaN. A change of insulator within one group's values was 0.63 eV off, against 1.03 eV for predicting no change, but among the metal oxides alone it was hardly better than predicting no change. Barriers for electrons failed the same check (1.6 eV off, no better than no change), and oxynitrides, the interface's own dipole and the other properties are unchecked.", "properties": {"barrier for holes": {"bar": "missed, with an error in a change of 0.63 eV, where 0.5 was allowed and predicting no change gives 1.03", "least_change_taken_as_resolved": "0.65 eV"}}, "failed": {"barrier for electrons": "an error in a change of 1.63 eV, against a bar of 0.50 and 1.60 for predicting no change"}}, "known_limit": "Against 12 measured cases on GaN and SiC, ten of this method's conduction edges were within about 0.8 eV, as often high as low. MgO's was about 3 eV too low, and that of an oxide of Al and Ti 1.5 eV too high. So a change in the barrier for electrons between insulators was no better than predicting none.", "caveats": ["By our own rule, a cell is partly crystallised if its cations' strongest Bragg peak is over half a perfect crystal's. Glassy ones have 0.15 to 0.4 of it, and some lie between.", "The hybrid's gaps of these glasses can miss those of real films by about 2 eV either way. Silica's is 9.9 eV against a measured 8.9 (Afanas'ev and Stesmans, 2000), and MgO's barriers on GaN are 2.3 eV for holes and 0.1 for electrons, against a measured 1.2 and 2.8 (Supardan and colleagues, 2019)."], "quench_ps": 13.8, "partly_crystallised": false, "density_g_cm3": 2.492, "optical_permittivity_zz": 2.36, "gap_ev": {"r2scan": 3.767, "hse06": 4.769, "dielectric_dependent_pbe0": 7.187, "dielectric_dependent_pbe0_with_vibrations": 6.963}, "cations": {"Ga": {"anions_around": 4.0, "median_bond_angstrom": 1.856}, "Si": {"anions_around": 4.027, "median_bond_angstrom": 1.625}}, "largest_force_left_ev_angstrom": 0.034, "structure_from_learned_potential": {"lattice_angstrom": [[11.919, 0.0, 0.0], [0.0, 11.919, 0.0], [0.0, 0.0, 11.919]], "sites_fractional": [["O", 0.1429, 0.0969, 0.5034], ["O", 0.6791, 0.9063, 0.8861], ["O", 0.5377, 0.5441, 0.7035], ["O", 0.2259, 0.6325, 0.8398], ["Si", 0.0297, 0.8904, 0.9382], ["Si", 0.7544, 0.706, 0.6746], ["Si", 0.6127, 0.5507, 0.8145], ["Si", 0.6947, 0.3675, 0.2967], ["O", 0.4513, 0.5055, 0.5056], ["O", 0.928, 0.9158, 0.1975], ["O", 0.8375, 0.0678, 0.8944], ["Si", 0.3222, 0.1478, 0.8588], ["O", 0.3517, 0.9666, 0.597], ["O", 0.9143, 0.5189, 0.0678], ["Si", 0.6797, 0.3163, 0.9295], ["Si", 0.4355, 0.9433, 0.2732], ["Si", 0.5564, 0.5749, 0.0452], ["O", 0.7188, 0.6282, 0.7814], ["O", 0.3285, 0.6081, 0.6501], ["Si", 0.6489, 0.1721, 0.7099], ["O", 0.6986, 0.6735, 0.5519], ["Si", 0.8691, 0.2638, 0.1286], ["O", 0.0499, 0.0101, 0.8784], ["Si", 0.4061, 0.6843, 0.2113], ["O", 0.9558, 0.1104, 0.7111], ["O", 0.2689, 0.7981, 0.4668], ["Si", 0.4245, 0.5157, 0.6363], ["O", 0.4997, 0.4581, 0.0961], ["O", 0.452, 0.6115, 0.3151], ["O", 0.7029, 0.2726, 0.4191], ["O", 0.3771, 0.9752, 0.3978], ["O", 0.6921, 0.564, 0.0514], ["O", 0.3941, 0.0307, 0.1799], ["Si", 0.8851, 0.1907, 0.6315], ["O", 0.1177, 0.6885, 0.6534], ["O", 0.5684, 0.9515, 0.2857], ["N", 0.1084, 0.4198, 0.9665], ["O", 0.3789, 0.1252, 0.9817], ["O", 0.987, 0.3258, 0.1351], ["Si", 0.7883, 0.9521, 0.9506], ["Si", 0.3894, 0.2673, 0.3161], ["Si", 0.5937, 0.2051, 0.4789], ["O", 0.4906, 0.2217, 0.3918], ["Si", 0.148, 0.6389, 0.16], ["N", 0.1401, 0.9596, 0.2783], ["O", 0.0849, 0.7931, 0.8661], ["O", 0.6028, 0.4482, 0.3629], ["O", 0.6243, 0.073, 0.4662], ["Si", 0.5243, 0.326, 0.1128], ["O", 0.7493, 0.9719, 0.0803], ["Si", 0.6145, 0.9159, 0.766], ["Si", 0.8349, 0.0118, 0.1785], ["Si", 0.9611, 0.1068, 0.8487], ["O", 0.5316, 0.5976, 0.9142], ["N", 0.0998, 0.7487, 0.2401], ["O", 0.339, 0.2099, 0.5738], ["O", 0.5005, 0.6767, 0.114], ["O", 0.6597, 0.4324, 0.8627], ["Si", 0.0635, 0.1983, 0.4648], ["Ga", 0.1868, 0.8269, 0.3466], ["N", 0.5603, 0.2402, 0.6154], ["Si", 0.0599, 0.8801, 0.1889], ["O", 0.7565, 0.1601, 0.6272], ["Si", 0.0346, 0.4438, 0.0801], ["O", 0.608, 0.0476, 0.7331], ["O", 0.9255, 0.166, 0.498], ["O", 0.9973, 0.2282, 0.8933], ["O", 0.4113, 0.2498, 0.1681], ["Si", 0.6334, 0.7965, 0.5378], ["O", 0.888, 0.129, 0.1268], ["N", 0.4981, 0.8021, 0.5148], ["O", 0.2149, 0.2255, 0.874], ["Si", 0.1061, 0.6602, 0.8977], ["Si", 0.2399, 0.6859, 0.715], ["O", 0.2857, 0.1848, 0.3444], ["O", 0.387, 0.4009, 0.3234], ["Ga", 0.8259, 0.1725, 0.3707], ["O", 0.2112, 0.1538, 0.1281], ["O", 0.0462, 0.1994, 0.3309], ["N", 0.7785, 0.3373, 0.0366], ["O", 0.2855, 0.6395, 0.1715], ["O", 0.1057, 0.3569, 0.7453], ["Si", 0.7893, 0.4785, 0.0943], ["Si", 0.3403, 0.132, 0.1084], ["Si", 0.6685, 0.9793, 0.3751], ["Ga", 0.1538, 0.1128, 0.2632], ["Si", 0.4769, 0.4941, 0.3761], ["Si", 0.3566, 0.9245, 0.7329], ["O", 0.2836, 0.8131, 0.7267], ["O", 0.7037, 0.8684, 0.4421], ["O", 0.1095, 0.6609, 0.0312], ["Si", 0.4232, 0.2645, 0.6612], ["Si", 0.0016, 0.6264, 0.6909], ["O", 0.6911, 0.2291, 0.8257], ["O", 0.4201, 0.2069, 0.7846], ["Si", 0.1074, 0.3152, 0.8781], ["O", 0.5637, 0.2754, 0.995], ["N", 0.7759, 0.0416, 0.3052], ["O", 0.4799, 0.89, 0.7771], ["O", 0.386, 0.3931, 0.6791], ["O", 0.8904, 0.7011, 0.6662], ["Ga", 0.2951, 0.0935, 0.4927], ["O", 0.2997, 0.025, 0.8031], ["O", 0.9055, 0.3208, 0.6553], ["O", 0.8946, 0.8669, 0.9493], ["O", 0.3909, 0.8174, 0.2463], ["Si", 0.3825, 0.8668, 0.4984], ["O", 0.7597, 0.4687, 0.2281], ["O", 0.101, 0.513, 0.182], ["Si", 0.0285, 0.3809, 0.6391], ["O", 0.0914, 0.8978, 0.0584], ["O", 0.0811, 0.3175, 0.5275], ["O", 0.8166, 0.2808, 0.2602], ["O", 0.0075, 0.5988, 0.825], ["O", 0.6099, 0.2991, 0.2118], ["O", 0.0006, 0.5107, 0.6179], ["N", 0.6834, 0.8342, 0.6731]]}, "structure_after_r2scan": {"lattice_angstrom": [[11.873, 0.15, -0.093], [0.15, 11.797, -0.037], [-0.093, -0.037, 11.983]], "sites_fractional": [["O", 0.1457, 0.0942, 0.5009], ["O", 0.6808, 0.9045, 0.8832], ["O", 0.5417, 0.5443, 0.7032], ["O", 0.2307, 0.6261, 0.84], ["Si", 0.0324, 0.8857, 0.938], ["Si", 0.7551, 0.7069, 0.6772], ["Si", 0.6143, 0.5546, 0.8158], ["Si", 0.6956, 0.3671, 0.2971], ["O", 0.4528, 0.5084, 0.5055], ["O", 0.9281, 0.9106, 0.1937], ["O", 0.8386, 0.0663, 0.8913], ["Si", 0.3242, 0.1511, 0.8575], ["O", 0.354, 0.9656, 0.598], ["O", 0.9128, 0.5202, 0.0731], ["Si", 0.6797, 0.3168, 0.9309], ["Si", 0.4334, 0.9448, 0.2735], ["Si", 0.5541, 0.5796, 0.0435], ["O", 0.7197, 0.6317, 0.7844], ["O", 0.3329, 0.6161, 0.6497], ["Si", 0.6479, 0.1707, 0.7105], ["O", 0.7034, 0.6703, 0.5542], ["Si", 0.8701, 0.2626, 0.1312], ["O", 0.0521, 0.005, 0.8771], ["Si", 0.4064, 0.6858, 0.2116], ["O", 0.9604, 0.1097, 0.7114], ["O", 0.2702, 0.8014, 0.4673], ["Si", 0.4274, 0.5192, 0.6353], ["O", 0.4974, 0.4629, 0.0931], ["O", 0.4588, 0.6168, 0.3158], ["O", 0.7037, 0.2684, 0.419], ["O", 0.3772, 0.9786, 0.398], ["O", 0.6901, 0.5676, 0.054], ["O", 0.3924, 0.0343, 0.1805], ["Si", 0.8828, 0.1858, 0.631], ["O", 0.1173, 0.6837, 0.6561], ["O", 0.5672, 0.9468, 0.2853], ["N", 0.106, 0.4185, 0.9701], ["O", 0.3797, 0.13, 0.982], ["O", 0.9878, 0.324, 0.1383], ["Si", 0.7898, 0.9513, 0.9478], ["Si", 0.3884, 0.2723, 0.3139], ["Si", 0.5942, 0.2039, 0.4778], ["O", 0.4897, 0.2225, 0.3904], ["Si", 0.1512, 0.6355, 0.1622], ["N", 0.1404, 0.9632, 0.275], ["O", 0.0868, 0.785, 0.8675], ["O", 0.6062, 0.449, 0.3667], ["O", 0.6251, 0.0698, 0.4645], ["Si", 0.5229, 0.3292, 0.1115], ["O", 0.749, 0.9739, 0.0755], ["Si", 0.613, 0.9156, 0.7646], ["Si", 0.8338, 0.0092, 0.1764], ["Si", 0.9623, 0.1043, 0.8479], ["O", 0.531, 0.6042, 0.9126], ["N", 0.1045, 0.7489, 0.2396], ["O", 0.3377, 0.2139, 0.5713], ["O", 0.4978, 0.6829, 0.1131], ["O", 0.6615, 0.4354, 0.8661], ["Si", 0.06, 0.1946, 0.4657], ["Ga", 0.1893, 0.8302, 0.3457], ["N", 0.5601, 0.2402, 0.6138], ["Si", 0.0622, 0.8802, 0.1869], ["O", 0.7562, 0.1493, 0.631], ["Si", 0.0342, 0.4425, 0.0837], ["O", 0.6005, 0.0489, 0.7354], ["O", 0.924, 0.1592, 0.4992], ["O", 0.9956, 0.2263, 0.8958], ["O", 0.4099, 0.2544, 0.1665], ["Si", 0.637, 0.795, 0.5346], ["O", 0.8904, 0.1262, 0.1295], ["N", 0.502, 0.801, 0.5079], ["O", 0.2133, 0.2269, 0.8711], ["Si", 0.1103, 0.6503, 0.8999], ["Si", 0.24, 0.6864, 0.7186], ["O", 0.2837, 0.1926, 0.3416], ["O", 0.3886, 0.4073, 0.3219], ["Ga", 0.8272, 0.1671, 0.369], ["O", 0.2086, 0.1597, 0.126], ["O", 0.0397, 0.1982, 0.3327], ["N", 0.7783, 0.3374, 0.0394], ["O", 0.2891, 0.6327, 0.174], ["O", 0.0938, 0.3568, 0.748], ["Si", 0.7881, 0.4799, 0.0978], ["Si", 0.3385, 0.1369, 0.107], ["Si", 0.6694, 0.9752, 0.3731], ["Ga", 0.1523, 0.1177, 0.2597], ["Si", 0.4797, 0.4977, 0.3773], ["Si", 0.356, 0.9235, 0.7323], ["O", 0.2779, 0.8159, 0.7313], ["O", 0.7083, 0.8633, 0.4397], ["O", 0.1142, 0.6559, 0.0327], ["Si", 0.4226, 0.2668, 0.6595], ["Si", 0.0013, 0.6249, 0.6935], ["O", 0.6897, 0.2301, 0.8255], ["O", 0.4189, 0.2108, 0.7831], ["Si", 0.1027, 0.3148, 0.8794], ["O", 0.5642, 0.2771, 0.9949], ["N", 0.7737, 0.038, 0.3018], ["O", 0.4804, 0.8837, 0.7753], ["O", 0.3862, 0.3978, 0.6771], ["O", 0.8915, 0.7062, 0.6735], ["Ga", 0.2972, 0.0979, 0.4879], ["O", 0.3029, 0.0272, 0.803], ["O", 0.8957, 0.3189, 0.6516], ["O", 0.8974, 0.864, 0.9489], ["O", 0.3843, 0.8199, 0.2467], ["Si", 0.3845, 0.8677, 0.4979], ["O", 0.759, 0.469, 0.23], ["O", 0.1034, 0.5102, 0.1848], ["Si", 0.0184, 0.3789, 0.6395], ["O", 0.0944, 0.8967, 0.0578], ["O", 0.0741, 0.3142, 0.5305], ["O", 0.8165, 0.2788, 0.2616], ["O", 0.0112, 0.5915, 0.8252], ["O", 0.6082, 0.3014, 0.2118], ["O", 0.9916, 0.5107, 0.6174], ["N", 0.6836, 0.8365, 0.6701]]}, "run_times": ["r²SCAN and HSE06 on the channel's crystal in our DFT code (8 atoms): 8 s on 16 vCPUs (Intel Xeon).", "melt, quench and vibrations of the glass with PET-MAD, 6 runs (117 atoms): 2,548 to 3,934 s each on 4 vCPUs (AMD EPYC).", "r²SCAN relaxation of the glass in our DFT code, 6 runs (117 atoms): 154 to 211 s each on 16 vCPUs (AMD EPYC).", "levels of the glass in our DFT code, once with HSE06 and twice with dielectric-dependent PBE0, 6 runs (117 atoms): 202 to 371 s each on 16 vCPUs (AMD EPYC).", "melt and quench of the insulator on the channel with PET-MAD, 10 runs (291 atoms): 1,149 to 1,743 s each on 16 vCPUs (AMD EPYC, Intel Xeon).", "r²SCAN relaxation of the stack in our DFT code, 10 runs (387 atoms): 165 to 654 s each on 16 vCPUs (AMD EPYC, Intel Xeon)."]}